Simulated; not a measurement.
{"formula": "Sr2MgPd3Sb4", "space_group": "P-4m2", "property": "Mössbauer parameters", "of": {"nucleus": "121Sb"}, "method": {"name": "r²SCAN", "program": "dft", "known_error": "In our tests its isomer shifts missed 16 measured ones by 0.5 mm/s on average, and its quadrupole couplings missed 83 measured ones of various elements, three of them Sb's, by 10% in the median."}, "notes": ["The parameters are for atoms at rest. Velocities are for the γ ray of 37.13 keV. The coupling is eQVzz, for the ground level's tabulated quadrupole moment Q of −543 mb (Stone, IAEA, INDC(NDS)-0833, 2021). A site's number counts its element's sites in the structure's order.", "The isomer shift is against InSb, from the density at the nucleus by a straight line that is fitted to the measured shifts of 16 sites. In our tests that line put InSb itself at +0.47 mm/s, and not at zero. How well it ranks similar crystals hasn't been tested.", "Spin–orbit coupling is left out, which can move the gradients at and beside Sb. In our tests it moved some heavy elements' by next to nothing, and Bi's in Bi₂Se₃ by over half."], "structure": {"cell": {"a": 4.607, "c": 11.438}, "sites": [["Sr", "2g", 0, 0.5, 0.2554], ["Mg", "1a", 0, 0, 0], ["Pd", "1b", 0.5, 0.5, 0], ["Pd", "2g", 0, 0.5, 0.6245], ["Sb", "1c", 0.5, 0.5, 0.5], ["Sb", "1d", 0, 0, 0.5], ["Sb", "2g", 0, 0.5, 0.858]], "relaxed_in": "r²SCAN", "starting_structure": "a calculated one from the Alexandria database"}, "values": {"sites": {"Sb1": {"isomer_shift_mm_per_s": -0.71, "quadrupole_coupling_mm_per_s": 9.79, "Vzz_1e21_V_per_m2": -22.3, "asymmetry": 0, "Vzz_axis": "along c"}, "Sb2": {"isomer_shift_mm_per_s": -0.75, "quadrupole_coupling_mm_per_s": 10.52, "Vzz_1e21_V_per_m2": -24.0, "asymmetry": 0, "Vzz_axis": "along c"}, "Sb3": {"isomer_shift_mm_per_s": 1.48, "quadrupole_coupling_mm_per_s": 3.56, "Vzz_1e21_V_per_m2": -8.12, "asymmetry": 0.78, "Vzz_axis": "at right angles to c"}}, "mean_isomer_shift_mm_per_s": 0.37}, "ground_state": {"method": "r²SCAN", "program": "dft", "energy_above_hull_meV_per_atom": 33, "magnetic_order": "none"}, "notes_on_the_results": {"notes": ["By Löwdin's projections, Sb1's valence shell holds 1.62 s and 3.37 p electrons, of which the p orbital along the axis of Vzz holds 1.30 electrons, and the two across it 1.04 each on average; Sb2's valence shell holds 1.62 s and 3.38 p electrons, of which the p orbital along the axis of Vzz holds 1.31 electrons, and the two across it 1.03 each on average; Sb3's valence shell holds 1.57 s and 4.05 p electrons, of which the p orbital along the axis of Vzz holds 1.43 electrons, and the two across it 1.31 each on average. These counts move charge from anions to cations, so they compare only between sites with like neighbours, and to about 0.03 electron. In our tests such counts followed large changes of a gradient, but not always those of about 10%. In a few test crystals an s electron was worth about −19 mm/s of shift, and a p electron +1."]}, "run_times": {"this_property": ["r²SCAN single point with electric field gradients, 2 runs (10 atoms): 15 s (768 k-points) and 28 s (1,620 k-points) on 16 vCPUs (AMD EPYC).", "r²SCAN single point (10 atoms, 384 k-points): 40 s on 4 vCPUs (AMD EPYC).", "Together these used 14 vCPU-minutes."]}}